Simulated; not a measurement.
{"formula": "Mg2Al2S5", "space_group": "P-3m1", "property": "point defect", "of": {"defect": "Mg on Al's site"}, "method": {"name": "DD-RSH-CAM supercell at one k-point, with the atoms held where r²SCAN+rVV10 left them after a search in PBEsol, and corrected for its size", "program": "VASP 6.6.1, with our DFT code for the band gap and the permittivities, and pydefect 0.10.1 for the correction"}, "notes": ["Charges from +1 to −1 were calculated, in a supercell of 63 atoms whose images lie 9.7 Å apart. There, at one mean-value k-point, away from Γ, VASP relaxed ten defect structures with PBEsol, and then, with r²SCAN+rVV10, the best at each charge that the defect held. A relaxation stops, often at its first step in the second functional, once it is predicted to gain under 4 meV more in the first or 8 meV in the second, and that gain is counted. One that runs out of steps may have up to 50 meV left. The size correction (after Kumagai and Oba) uses a static permittivity of 6.6 to 9.6 by axis.", "VASP then ran DD-RSH-CAM on four of the defect's structures and on the perfect cell, with the atoms held. Those are the states that were stable in r²SCAN or might become so, and the hybrid hasn't tested any other charge. The valence-band top is the perfect cell's highest level, moved by r²SCAN's step from its k-point to the true top, and the gap of 3.7 eV is DD-RSH-CAM's by our DFT code. DD-RSH-CAM's share of exact exchange falls from 100% at short range to 22% at long range, which is the inverse of the crystal's electronic permittivity, and is half way between at 0.4 Å.", "This Mg has no valence electron left to give once the defect's charge is −1, so at +1 the further holes are on the host's atoms. Only the nearest neighbours are listed, so longer bonds may be left out.", "The remaining notes are on the crystal's structure and ground state.", "The gap in r²SCAN+rVV10 is typically 20 to 30% too narrow, by our tests."], "caution": "Some of these results are doubtful; see the notes after them.", "structure": {"cell": {"a": 3.683, "c": 15.205}, "sites": [["Mg", "2d", "1/3", "2/3", 0.0992], ["Al", "2d", "1/3", "2/3", 0.6692], ["S", "1a", 0, 0, 0], ["S", "2d", "1/3", "2/3", 0.3934], ["S", "2d", "1/3", "2/3", 0.811]], "relaxed_in": "r²SCAN+rVV10", "starting_structure": "a calculated one, made by putting other elements into a structure from the Materials Project or the Crystallography Open Database and relaxing it with the learned potential PET-OMat"}, "values": {"host_band_gap_eV": 3.66, "stable_charges": [1, 0, -1], "further_charges_may_be_stable": true, "transition_levels": [{"charges": "+1/0", "above_valence_band_eV": 0.4, "below_conduction_band_eV": 3.27}, {"charges": "0/-1", "above_valence_band_eV": 0.76, "below_conduction_band_eV": 2.9}]}, "ground_state": {"method": "r²SCAN+rVV10", "program": "our DFT code", "energy_above_hull_meV_per_atom": 29, "magnetic_order": "none"}, "notes_on_the_results": {"notes": ["As the Fermi level rises through the gap, the defect's charge goes from +1 to 0, then −1. (+1/0) lies 0.40 eV above the valence-band top and 3.27 eV below the conduction-band bottom. (0/−1) lies 0.76 eV above the valence-band top and 2.90 eV below the conduction-band bottom.", "Counting from the valence-band top, the study from r²SCAN+rVV10's energies, in HSE06's gap of 2.9 eV, has (0/−1) at 0.75 eV. That puts (0/−1) 2.19 eV below HSE06's conduction-band bottom. That study's energy at a charge of 0 isn't plain r²SCAN's, whose self-interaction tends to spread a carrier. The trapped hole's energy is taken from its orbital, as calculated in the same structure without that carrier.", "At a charge of −1, it has 4 S at 2.32 to 2.47 Å, where Al had 4 S at 2.16 to 2.33 Å. At a charge of 0, with one unpaired electron and 48% of the atoms' spin on one S, it has 4 S at 2.38 to 2.45 Å, where Al had 4 S at 2.16 to 2.33 Å. At a charge of +1, it has 5 S at 2.39 to 2.85 Å, where Al had 4 S at 2.16 to 2.33 Å, and lies 1.4 Å off the site, and one S atom has moved 1.4 Å towards the defect's site, and two S have formed a bond of 2.10 Å.", "With self-interaction taken out, the study in r²SCAN traps a hole 0.75 eV from the valence-band top, at a charge of 0. Methods can differ by half an eV or more on such a carrier, even on one structure.", "No starting structure put a second hole into the first one's distortion, so a state with two may lie lower than any here, which would deepen its level or add one."], "on_the_method": {"known_error": "This sort of defect wasn't checked systematically, but donors' levels deeper than 0.1 eV were 0.4 eV from measured ones on average, and anion vacancies' 0.2 eV."}}, "run_times": {"this_property": ["Our DFT code, r²SCAN DFPT permittivity and Born charges with their ground state (9 atoms, 144 k-points, further k-points of its own for the field's response): 79 s on 4 vCPUs (AMD EPYC 7R43).", "Our DFT code, RPA@r²SCAN dielectric matrix at one q-point with its ground state (9 atoms, 9 k-points, 745 empty bands, 150 eV screening cutoff): 12 s on 16 vCPUs (AMD EPYC).", "Our DFT code, DD-RSH-CAM single point (9 atoms, 72 k-points): 13 s on 16 vCPUs (AMD EPYC).", "Our DFT code, DD-RSH-CAM's screened stand-in single point with band energies (9 atoms, 72 k-points, bands at 1 k-point): 27 s on 16 vCPUs (Intel Xeon).", "Our DFT code, r²SCAN single point, 2 runs (9 atoms): 6 s (300 k-points) and 8 s (72 k-points) on 4 vCPUs (AMD EPYC).", "Our DFT code, r²SCAN single point with band energies, 2 runs (9 atoms, 72 k-points): 7 s (bands at 26 k-points) and 11 s (bands at 74 k-points) on 4 vCPUs (AMD EPYC).", "Our DFT code, HSE06 single point with band energies (9 atoms, 72 k-points, bands at 1 k-point): 22 s on 16 vCPUs (AMD EPYC).", "Our DFT code, r²SCAN single point with band energies (9 atoms, 144 k-points, bands at 4 k-points): 6 s on 4 vCPUs (Intel Xeon 6975P-C).", "Our DFT code, r²SCAN DFPT Γ-point phonons, permittivity and Born charges with their ground state (9 atoms, 144 k-points, further k-points of its own for the field's response): 74 s on 4 vCPUs (Intel Xeon 6975P-C).", "pydefect, finite-size charge corrections, 16 runs: 2 to 6 s each on 4 vCPUs, summing to 44 s.", "Its runs, timed or not, include those on the perfect crystal, and the semilocal search for the defect's structures."]}}